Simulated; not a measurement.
{"formula": "Rb2NpI4Br2", "space_group": "C2/m", "property": "magnetic ordering temperature, exchange couplings and magnons", "method": {"name": "r²SCAN+U (U = 1 eV on Np) fit to collinear orders' energies, with a classical Monte Carlo", "program": "The DFT code and UppASD 6.0.2", "known_error": "Our tests had too few crystals with such spins to give its error."}, "notes": ["The couplings are from the energies of collinear orders, with the relaxed crystal held. 14 runs were made, in cells of up to 36 atoms. The k-meshes have 8 to 18 points.", "The Curie–Weiss temperature is much rougher than an ordering temperature, and can have the wrong sign where couplings compete.", "With the same couplings, quantum spins S would have mean-field and Curie–Weiss temperatures (S + 1)/S times as large as these classical ones.", "With a U the couplings and magnons may still be too strong. Classical spins order too low, which can hide that in the temperature.", "The remaining notes are on the crystal's structure and ground state.", "The ground state's moments on neptunium are the spins alone, without the orbital moments that spin–orbit coupling brings. The real moments on neptunium, and their order, may be quite different, or they may vanish.", "r²SCAN+U can choose the wrong magnetic order, or give one to a crystal that really has none."], "caution": "Some of these results are doubtful; see the notes after them.", "structure": {"cell": {"a": 13.892, "b": 8.398, "c": 8.505, "beta": 127.99}, "sites": [["Rb", "4i", 0.2483, 0, 0.7711], ["Np", "2a", 0, 0, 0], ["I", "8j", 0.0371, 0.2519, 0.285], ["Br", "4i", 0.2459, 0, 0.1813]], "relaxed_in": "r²SCAN+U (U = 1 eV on Np)", "starting_structure": "a calculated one from the Alexandria database"}, "values": {"neel_temperature_K": null}, "ground_state": {"method": "r²SCAN+U", "program": "dft", "energy_above_hull_meV_per_atom": 18, "magnetic_order": "antiferromagnetic"}, "notes_on_the_results": {"notes": ["Because of the f moments of Np, none of the figures below is given as a value.", "They are fitted to E = −Σ J e·e over pairs of unit vectors, so a positive J favours parallel spins. There are 4 couplings, out to 8.5 Å, which take in those of longer bonds. The fit misses the energies by 0.00 meV per spin, where those energies span 1.2 meV per spin. The spins are Np 3.0 μB, by the orders' net moments. Spin–orbit coupling is left out, and the functional describes the f moments of Np badly, so what follows may be far from the truth.", "The chief couplings in meV, each with the first atom's number of such neighbours and how their spins lie: Np–Np −0.06 (4 at 8.09 Å, half opposed), −0.09 (4 at 8.12 Å, half opposed), −0.31 (2 at 8.40 Å, opposed), −0.13 (2 at 8.51 Å, opposed).", "All of one atom's couplings add up to: Np +0.88 meV. In such a sum each counts as positive where it favours this order. In the model, parallel spins lie 1.2 meV per spin above this order, with the structure held.", "Cooled in UppASD, the model ends in a spiral or canted state, under 0.01 meV per spin below this order. That gain is only 0.1% of the cooled state's energy. In that state the Np–Np pairs at 8.12 Å that are parallel in this order have a mean cosine of +0.76, and the Np–Np pairs at 8.12 Å that are opposed in this order have a mean cosine of −0.80. That is so near to this order that it counts as the same.", "In a classical Monte Carlo (UppASD) it orders at 1.4 K, against 3.4 K in mean field. In one direction its order has next to no stiffness, since its layers or chains are hardly coupled or since couplings cancel, and a lone layer or chain of such spins never quite orders. So the Monte Carlo's figure is only an estimate: the temperature at which the order spreads across the finite sample that was simulated, or across one of its layers. Whether and where the real crystal orders would depend on its anisotropy and on quantum fluctuations, which are left out. The Curie–Weiss temperature is −5.9 K for these classical spins.", "Magnons, by UppASD's linear spin-wave theory without anisotropy: their band is 0.80 meV wide, and long waves travel at 0.77 km/s in the fastest direction. The long waves' speed in the slowest direction couldn't be settled. But the long waves depend too much on distant couplings for that to be given as a value.", "The remaining notes are on the crystal's structure and ground state.", "The spins lie 8.1 Å or more apart and hardly couple, so they would be paramagnetic at all but the lowest temperatures."]}, "run_times": {"this_property": ["r²SCAN+U single point, 14 runs (spin-polarised): from 14 s (18 atoms, 18 k-points) to 2.8 min (36 atoms, 9 k-points) on 16 vCPUs, summing to 16 min.", "UppASD, classical Heisenberg Monte Carlo temperature scan with the model's ground state and spin waves (2 spins and 12 couplings per cell, supercells of some thousands of spins): 51 s on 16 vCPUs (AMD EPYC).", "Together these used 4.4 vCPU-hours."]}}